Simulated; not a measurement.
{"formula": "La8Co3Rh2", "space_group": "C2/m", "property": "orbital make-up of the electronic states", "method": {"name": "r²SCAN, with Löwdin's projections of the states", "program": "our DFT code", "known_error": "In our tests on 61 crystals, our DFT code and VASP agreed within 0.05 eV on a centre and 1 point on a share nine times in ten, but another choice of orbitals often changes a share by 10 to 60% of itself, and typically moves a centre by 0.1 eV, or by 0.3 for an early metal's d and 0.7 for a metal's p."}, "notes": ["Our DFT code projects the states on free atoms' orbitals, made orthogonal by Löwdin's method, and our own script averages over energy, so counts and shares are approximate.", "A shell's centre is the mean energy of the middle 80% of its filled states, over all its element's atoms, and its marks are the means around their 10% and 90% points. Its count includes its share of the bonds, so a formally empty shell has one too.", "Energies are from the Fermi level, and states are counted down to −12 eV, or −17 for La 5d. A shell may have gaps between its marks, so its centre is a mean and needn't be a level. Weight in a distant band can pull a mark far out, and the centre too.", "Densities of states are of both spins, and are converged to about 5%, except beside narrow peaks and in dips. Those at the Fermi level are averaged over about 0.1 eV, so beside a steep edge they take in its tail.", "The rest of the states lies in shells that aren't named, such as most elements' outer s, or in no orbital, as between the atoms. Most metals' empty p shells aren't projected on, so their neighbours' counts and shares take in part of that weight.", "The d shell of La is wide enough to take in part of the neighbours' states, so its weight in the filled states and at the Fermi level can be too high.", "The f shell of La is empty in the free atom, so its count is mixed in from other states, and its weight in the filled states and at the Fermi level depends much on the projection.", "The remaining notes are on the crystal's structure and ground state.", "r²SCAN puts the magnetic metals Cr, Fe and Co too low in energy beside many of their compounds, so one that has been made can seem unstable, most of all where that element is among its competing phases."], "structure": {"cell": {"a": 13.1, "b": 8.351, "c": 6.907, "beta": 90.57}, "sites": [["La", "4i", 0.1091, 0, 0.6754], ["La", "4i", 0.3901, 0, 0.3438], ["La", "8j", 0.1282, 0.2432, 0.1665], ["Co", "2a", 0, 0, 0], ["Co", "4h", 0, 0.2644, 0.5], ["Rh", "4i", 0.2546, 0, 0.0089]], "relaxed_in": "r²SCAN", "starting_structure": "a calculated one from the Alexandria database"}, "values": {"filled_shells": {"La 5d": {"electrons_per_atom": 2.2, "centre_eV": -1.83, "lower_mark_eV": -3.1, "upper_mark_eV": -0.4}, "La 4f": {"electrons_per_atom": 0.2, "centre_eV": -1.64, "lower_mark_eV": -2.9, "upper_mark_eV": -0.4}, "Co 3d": {"electrons_per_atom": 8.0, "centre_eV": -1.53, "lower_mark_eV": -2.2, "upper_mark_eV": -1.1}, "Rh 4d": {"electrons_per_atom": 8.3, "centre_eV": -2.73, "lower_mark_eV": -3.2, "upper_mark_eV": -1.8}}, "states_at_the_fermi_level_per_eV_per_atom": 0.67, "mean_states_per_eV_per_atom_in_ranges_from_the_fermi_level": {"−1.5 to 0 eV": 1.2, "−0.3 to 0 eV": 0.68, "0 to 0.3 eV": 0.85, "0 to 1.5 eV": 1.33}, "shares_at_the_fermi_level_percent": {"La 5d": 62, "Co 3d": 9, "La 4f": 6, "Rh 4d": 4, "the rest": 19}, "states_at_the_fermi_level_per_eV_per_atom_of_its_element": {"La 5d": 0.67, "La 4f": 0.07, "Co 3d": 0.26, "Rh 4d": 0.16}}, "ground_state": {"method": "r²SCAN", "program": "our DFT code", "energy_above_hull_meV_per_atom": 120, "magnetic_order": "none"}, "notes_on_the_results": {"notes": ["Within 1.5 eV of the Fermi level the density of states, per eV and atom and averaged over about 0.1 eV, is highest (3.39) at −1.40 eV. It stays above half of that from −1.93 to −1.12 eV, which reaches beyond those 1.5 eV. Within 1.5 eV of the Fermi level it is lowest (0.33) at −0.45 eV."]}, "run_times": {"this_property": ["Our DFT code, r²SCAN single point with density of states (13 atoms, 5×5×5 k-mesh, 10×10×10 k-mesh for the density of states): 92 s on 16 vCPUs (AMD EPYC)."]}}